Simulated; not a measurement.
{"step": "Ta(CH3)3Cl2* → Ta(CH3)2Cl2* + CH3*", "covered_by": "CH3*, 10 in the cell, or 6.5 a nm²", "face": "TaSi₂(10-12)", "about": "Part of a network of reactions for the thermal atomic layer deposition of TaSi2 on itself. The slab was cut from the crystal at rev-vdW-DF2's lattice (a = 4.800, c = 6.586 Å), and is 7.6 Å thick, with its lowest 52% of atoms held and Si outermost. In rev-vdW-DF2 it had the lowest surface energy of 24 endings of 6 low-index faces that aren't polar, each in its smallest cell, at chemical potentials midway between those of the film's equilibria with its two neighbouring solids. In rev-vdW-DF2's tests of this slab with Cl, CO and an adatom, a finer k-mesh than the energies' moved an energy of adsorption by up to 0.009 eV (0.6%), a wider cell (where the site was the same) by 0.01 eV (0.7%), and more held layers by 0.06 eV (3.8%), where the percentages are of those energies' mean size.", "method": "Plane-wave PAW DFT in our DFT code. rev-vdW-DF2 made the structures and vibrations, from starts that learned potentials proposed, and r²SCAN+rVV10, optB88-vdW and RPBE are single points on those structures. optB88-vdW is close kin to rev-vdW-DF2, so their agreement shows little. RPBE has no dispersion, so it binds large fragments too weakly, to the slab and to each other. A star marks what is adsorbed. Energies are electronic, with no zero-point energy unless they say so. PET-MAD ran with D3 dispersion. The slab is Ta27Si60, with its lowest 45 atoms held, in a cell of 1.53 nm² by 27.5 Å, with a dipole correction. Its k-mesh is 2×2 shifted for structures and 3×3 shifted for energies, which are extrapolated from a Gaussian smearing of 0.2 eV. Each energy had a search for lower electronic states. rev-vdW-DF2's also tested for a magnet, and the other methods have spin only where it found one. In a bond or a structure the slab's atoms are marked (s) and the layer's (l), and z is from the slab's highest atom under the layer alone. Atoms count as bonded within 1.22 times the sum of their covalent radii plus 0.1 Å, and hollows of different stacking aren't told apart. Wavenumbers are with the slab held still, so by the reduced mass the stretch of a bond to one of its atoms is too low, by up to about half where that atom is much the lighter. The layer is held still too, so the stretch of a heavy atom's bond to one of its light atoms can be several times too low. The layer's copies are spectators, and whatever the equation names is added to them. Every structure has that same count, which stay whole on the slab but are arranged anew, and its energy is taken against the layer alone, as its own search arranged it, which needn't be the lowest way. What is added can squeeze the spectators into the rest of a small cell, which can cost more than on a wide face at this coverage. Only a metal atom that is added, bare or in a complex, may bond to spectators, and not if one of its ligands is their like. Any other bond to one counts as another species, and so as another step. Whether such a layer would form, or last at a process's temperature, isn't tested here. Each reactant and product is at its lowest found, in a cell of its own with the whole layer. But Ta(CH3)3Cl2* was sought by landing the free molecule, so a lower form may lie behind a barrier. A path may pass through such a form, and the values still count from the given one.", "the_layer_alone_in_rev-vdW-DF2": {"copies_by_their_bonds": {"C to 1 Si": 6, "C to 1 Si and 1 Ta; H to 1 Ta": 4}, "it_rebuilds_the_face": "It moves atoms of the slab by up to about 0.9 Å."}, "search": "The learned potential PET-MAD began 18 scans and 40 guesses with the bonds half made, tried tops in 64 further arrangements of the spectators, and refined the lowest. DFT tried 1 of its lowest paths, and a lower one may exist. Moves between sites, of the spectators too, are taken to be faster than the step.", "known_errors": ["Against 15 barriers of small molecules on Ru, Rh, Ir and NiAl, derived from measurements (three are those of functionals that match molecular beams, one of them RPBE), the mean absolute error was 0.41 eV (46% of the mean size) in rev-vdW-DF2, 0.50 (55%) in r²SCAN+rVV10, 0.35 (39%) in optB88-vdW and 0.16 (18%) in RPBE. On average rev-vdW-DF2 put the 7 from the gas 0.56 eV (77%) too low, the 5 splittings on the surface 0.29 eV (31%) too low and the 3 recombinations 0.28 eV (22%) too high. In rev-vdW-DF2, 29 differences between them of over 0.2 eV (0.87 on average) were 58% off, and 86% had the right sign. So rev-vdW-DF2 missed our pass mark (0.2 eV and 25%, with differences under 50% off and 85% right in sign). RPBE met it. Trends between faces are barely tested. No measured case had a halogen, a precursor or a large ligand, or was on Mo or a silicide.", "In all 26 whole reactions that were checked against tabulated enthalpies (of metal halides, carbonyls and RuO₄), all four methods put the way from the gaseous precursor to the film too far uphill, by a mean 1.6 to 1.9 eV a molecule (47% to 57% of the mean size). Their spread doesn't show this error, and how it's shared among the steps is unknown.", "That check is of clean faces. Among spectators only two values were checked, water's binding among O on Ru and CO's barrier to burning among O on Rh (with 0.44 of a layer, against the measured 0.5), and the mean absolute error was 0.18 eV (20% of the mean size) in rev-vdW-DF2, 0.33 (37%) in r²SCAN+rVV10, 0.18 (21%) in optB88-vdW and 0.27 (30%) in RPBE. These are too few for a pass.", "A lower arrangement may exist. A fragment that is no step's reactant has seldom had such a start.", "Of 161 random states and tops on covered faces, a search twice as long from another seed found one lower by over 0.1 eV for 29 (18%), by 1.12 eV at most, and only a higher one for 25. It found one for 1 of the 2 that had none.", "In 14 random cases with no spin in the narrower cells, VASP's r²SCAN+rVV10 gave the saddles' heights over their two ends within 0.008 eV of this program's on average (1.0% of their mean size), and 0.04 eV at worst."], "outcome": "The top is a saddle that was converged on DFT's forces, with a negative curvature along its mode. DFT relaxations from its two sides gave the structures before and after it. Those could stop at 0.05 eV/Å, so either may be a shelf and no true minimum.", "top_above_the_reactants_eV": {"covered": {"rev-vdW-DF2": 1.29, "r²SCAN+rVV10": 1.33, "optB88-vdW": 1.49, "RPBE": 3.64, "range": "2.35 eV, 121% of their mean size (0.20 eV without RPBE)"}, "clean": {"rev-vdW-DF2": 0.3, "r²SCAN+rVV10": 0.32, "optB88-vdW": 0.29, "RPBE": 0.31}}, "top_above_the_free_molecule_eV": {"covered": {"rev-vdW-DF2": 0.83, "r²SCAN+rVV10": 0.76, "optB88-vdW": 0.84, "RPBE": 4.03, "range": "3.27 eV, 202% of their mean size (0.08 eV without RPBE)", "signs": "agree"}, "clean": {"rev-vdW-DF2": -0.95, "r²SCAN+rVV10": -0.94, "optB88-vdW": -0.8, "RPBE": 1.19}}, "rise_of_the_top_from_the_clean_face_eV": {"rev-vdW-DF2": 1.77, "r²SCAN+rVV10": 1.69, "optB88-vdW": 1.63, "RPBE": 2.84, "range": "1.21 eV, 61% of their mean size (0.14 eV without RPBE)", "signs": "agree"}, "rates": {"about": "By transition-state theory, at kT/h over the highest in free energy of the top and the two sides, with no tunnelling, diffusion or count of equivalent paths. Where two fragments meet, a constant is per site, and is to be multiplied by both coverages. The adsorbate's atoms vibrate harmonically on a rigid slab, with imaginary modes and those under 50 cm⁻¹ raised to that, which understates the entropy of what is loosely bound. They leave out the layer's own vibrations and the entropy of its arrangements. The products apart have no energy here, so no rise to them is counted.", "°C": [200, 300, 400], "forward": {"rev-vdW-DF2_zero_point_change_to_the_top_eV": 0.09, "rev-vdW-DF2_prefactor_over_the_top_at_300_°C_per_s": "4.2e+08", "log10_rate_constant_per_s": {"rev-vdW-DF2": [-6.0, -3.5, -1.8], "r²SCAN+rVV10": [-6.4, -3.9, -2.1], "optB88-vdW": [-8.1, -5.3, -3.3], "RPBE": [-31.0, -24.2, -19.4], "range": [25.0, 20.7, 17.6], "range_without_RPBE": [2.1, 1.8, 1.5]}}, "from_the_gas": {"about": "Of an ideal gas that is trapped at every collision, and then either leaves or takes this step, on 15 sites a nm². It assumes a free way to where the path begins, which may be a ready hole in the layer, so the real chance may be orders of magnitude lower.", "collisions_per_site_and_s_at_10_Pa": [4700.0, 4300.0, 3900.0], "log10_chance_per_collision_if_the_way_in_is_free": {"rev-vdW-DF2": [-18.8, -17.0, -15.7], "r²SCAN+rVV10": [-18.1, -16.4, -15.2], "optB88-vdW": [-18.9, -17.1, -15.8], "RPBE": [-52.9, -45.2, -39.7], "range": [34.8, 28.8, 24.5], "range_without_RPBE": [0.8, 0.7, 0.6]}}}, "in_rev-vdW-DF2": {"apart": {"Ta(CH3)3Cl2*": "it lies clear of the slab"}, "along_the_path": {"before": {"eV_against_the_top_on_the_structures_mesh": -0.49, "parting_Ta1–C10_Å": 2.5, "bonded": "Ta to 3 Si and 3 Ta; C to 1 Si; C to 1 Ta; Cl to 1 Ta (×2)"}, "top": {"eV_against_the_top_on_the_structures_mesh": 0.0, "parting_Ta1–C10_Å": 3.52, "bonded": "Ta to 3 Si and 3 Ta; C to 1 Si; C to 1 Si and 1 Ta; Cl to 1 Ta (×2)"}, "after": {"eV_against_the_top_on_the_structures_mesh": -0.25, "parting_Ta1–C10_Å": 3.85, "bonded": "Ta to 3 Si and 3 Ta; C to 1 Si; C to 1 Si and 1 Ta; H to 1 Ta; Cl to 1 Ta (×2)"}}, "at_the_top": {"bonds_to_the_slab_Å": {"Ta1–Si(s)": [2.44, 2.51, 2.85], "Ta1–Ta(s)": [2.92, 3.04, 3.32], "C2–Si(s)": [1.94], "C10–Si(s)": [2.38], "C10–Ta(s)": [2.44], "Cl14–Ta(s)": [2.6], "Cl15–Ta(s)": [2.51]}, "own_bonds_Å": {"Ta1–C2": 2.63, "Ta1–C6": 2.31, "Ta1–Cl14": 2.5, "Ta1–Cl15": 2.5}, "bader_charge_e": -1.45, "bader_charges_e": {"Ta1": 1.35, "C2": -0.73, "C6": -0.4, "C10": -0.47, "Cl14": -0.63, "Cl15": -0.6}, "work_function_eV": {"the_layer_alone": 3.65, "with_it": 3.96}, "wavenumbers_cm-1": "2i 95 117 127 151 155 177 180 192 218 234 255 261 277 293 311 321 348 378 426 477 537 622 638 654 717 743 1155 1179 1217 1358 1367 1403 1408 1418 1437 2878 2894 2950 2968 2971 2995 3028 3059 3060", "to_the_nearest_spectators_Å": ["H11–H(l) 2.01", "H11–H(l) 2.07", "H12–H(l) 2.08"], "structure_Å": "Ta1 0.00 0.00 0.76; C2 -2.23 1.25 1.36; H3 -2.17 2.29 1.72; H4 -3.27 0.89 1.32; H5 -1.74 0.63 2.13; C6 -0.27 -0.54 2.99; H7 0.34 -1.41 3.24; H8 0.09 0.30 3.61; H9 -1.29 -0.76 3.35; C10 -2.99 -1.82 1.07; H11 -3.00 -2.86 1.41; H12 -3.87 -1.30 1.49; H13 -2.14 -1.37 1.59; Cl14 0.61 2.35 1.39; Cl15 2.28 -0.48 1.65; Si(s) 0.08 -0.30 -2.07; Ta(s) -2.25 -1.44 -1.22; Ta(s) 0.81 2.18 -1.20; Ta(s) 2.32 -0.72 -0.84; Si(s) -1.74 1.28 -0.52; Si(s) -0.04 -2.35 0.10; Si(s) -4.63 -2.39 -0.56; H(l) -2.82 -4.64 2.32; H(l) -4.95 -3.49 1.71; H(l) -5.63 -1.62 2.54"}}, "notes": ["Ta(CH3)3Cl2* is bound differently on the clean face (Ta to 3 Si and 3 Ta; C to 1 Si; C to 1 Ta; H to 1 Ta; Cl to 1 Ta (×2)), so the two faces' values are of unlike states.", "In RPBE the reactant lies above the free molecule at this structure, so barriers and rates from that state mean little there."], "notes_on_the_results": {"doubts": ["Ta(CH3)3Cl2*, with the layer, moves an atom of the slab by about 1.2 Å, so it doesn't simply lie on the face as that was cut.", "The top, with the layer, moves an atom of the slab by about 1.57 Å, so it doesn't simply lie on the face as that was cut."]}, "run_times": ["a search for a fragment's layers with the learned potential PET-MAD (167 atoms): 6,184 s on 16 vCPUs (AMD EPYC).", "anneals by molecular dynamics, and relaxations with a learned potential, and not DFT (127 atoms): 109 s on one shared H100.", "relaxations with a learned potential, and not DFT (127 atoms): 2 s on one shared H100.", "rev-vdW-DF2 relaxation of a slab in our DFT code, 5 runs (127 atoms): 189 to 492 s each on 16 vCPUs (AMD EPYC, Intel Xeon).", "rev-vdW-DF2 single point on a slab in our DFT code, with a search for lower electronic states, 4 runs (127 to 142 atoms): 55 to 527 s each on 16 vCPUs (AMD EPYC, Intel Xeon).", "a search for a fragment's poses with the learned potential PET-MAD (102 atoms): 1,146 s on 16 vCPUs (AMD EPYC).", "a search for a step's saddles with the learned potential PET-MAD, 2 runs (102 to 142 atoms): 1,246 to 2,974 s each on 16 vCPUs (Intel Xeon).", "a search for a fragment's poses among spectators with the learned potential PET-MAD (142 atoms): 2,884 s on 16 vCPUs (Intel Xeon).", "rev-vdW-DF2 search for a saddle and its ends in our DFT code, with the learned potential PET-MAD choosing the steps (142 atoms): 1,425 s on 16 vCPUs (Intel Xeon).", "r²SCAN+rVV10 single point on a slab in our DFT code, with a search for lower electronic states, 2 runs (127 to 142 atoms): 207 to 456 s each on 16 vCPUs (AMD EPYC, Intel Xeon).", "optB88-vdW single point on a slab in our DFT code, with a search for lower electronic states, 2 runs (127 to 142 atoms): 195 to 346 s each on 16 vCPUs (Intel Xeon).", "RPBE single point on a slab in our DFT code, with a search for lower electronic states, 2 runs (127 to 142 atoms): 141 to 243 s each on 16 vCPUs (Intel Xeon).", "rev-vdW-DF2 force constants of an adsorbate by finite differences in our DFT code, 3 runs (142 atoms): 867 to 1,879 s each on 16 vCPUs (AMD EPYC, Intel Xeon)."]}